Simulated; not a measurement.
{"formula": "Ca4SiN4", "space_group": "P2_1/c", "property": "orbital make-up of the electronic states", "method": {"name": "r²SCAN, with Löwdin's projections of the states", "program": "our DFT code", "known_error": "In our tests on 61 crystals, our DFT code and VASP agreed within 0.05 eV on a centre and 1 point on a share nine times in ten, but another choice of orbitals often changes a share by 10 to 60% of itself, and typically moves a centre by 0.1 eV, or by 0.3 for an early metal's d and 0.7 for a metal's p."}, "notes": ["Our DFT code projects the states on free atoms' orbitals, made orthogonal by Löwdin's method, and our own script averages over energy, so counts and shares are approximate.", "A shell's centre is the mean energy of the middle 80% of its filled states, over all its element's atoms, and its marks are the means around their 10% and 90% points. Its count includes its share of the bonds, so a formally empty shell has one too.", "What a shell has below the lowest energy that is counted, as in the 2s bands of N, O and F, is left out, so its count can be short.", "Energies are from the valence-band top, and states are counted down to −12 eV. A shell may have gaps between its marks, so its centre is a mean and needn't be a level. Weight in a distant band can pull a mark far out, and the centre too.", "The shares of the highest filled and the lowest empty state are means over any states that are degenerate with them. Those within 0.3 eV can differ, since a flatter band nearby can outweigh that state.", "The empty d shell of Ca is projected on for the shares, and not for the counts.", "The d shell of Ca is wide enough to take in part of the neighbours' states, so its weight in the filled states can be too high.", "The remaining notes are on the crystal's structure and ground state.", "The gap in r²SCAN is typically 20 to 30% too narrow, by our tests."], "caution": "Some of these results are doubtful; see the notes after them.", "values": {"filled_shells": {"Si 3p": {"electrons_per_atom": 1.1, "centre_eV": -3.15, "lower_mark_eV": -3.5, "upper_mark_eV": -2.7}, "N 2p": {"electrons_per_atom": 4.7, "centre_eV": -1.52, "lower_mark_eV": -3.7, "upper_mark_eV": -0.3}}, "shares_within_0.3_eV_of_the_valence_band_top_percent": {"N 2p": 83, "Ca 3d": 14, "the rest": 3}, "shares_within_0.3_eV_of_the_conduction_band_bottom_percent": {"Ca 3d": 42, "N 2p": 11, "Si 3p": 1, "the rest": 46}, "shares_of_the_highest_filled_state_percent": {"N 2p": 86, "Ca 3d": 10, "the rest": 4}, "shares_of_the_lowest_empty_state_percent": {"Ca 3d": 37, "N 2p": 7, "Si 3p": 1, "the rest": 56}}, "structure": {"cell": {"a": 9.138, "b": 5.958, "c": 10.952, "beta": 116.29}, "sites": [["Ca", "4e", 0.0459, 0.0805, 0.3787], ["Ca", "4e", 0.149, 0.0776, 0.154], ["Ca", "4e", 0.3548, 0.6514, 0.2317], ["Ca", "4e", 0.4194, 0.244, 0.4563], ["Si", "4e", 0.233, 0.6464, 0.4516], ["N", "4e", 0.0941, 0.7458, 0.5114], ["N", "4e", 0.1626, 0.0684, 0.8256], ["N", "4e", 0.3001, 0.621, 0.8885], ["N", "4e", 0.3984, 0.5306, 0.6047]], "relaxed_in": "r²SCAN", "starting_structure": "a measured one from the Crystallography Open Database"}, "ground_state": {"method": "r²SCAN", "program": "our DFT code", "energy_above_hull_meV_per_atom": 0, "magnetic_order": "none"}, "notes_on_the_results": {"notes": ["The rest of the states lies in shells that aren't named, such as most elements' outer s, or in no orbital, as between the atoms. At the conduction-band bottom it is so large that the named shells are a poor description. Most metals' empty p shells aren't projected on, so their neighbours' counts and shares take in part of that weight.", "The remaining notes are on the crystal's structure and ground state.", "Learned potentials relaxed some other structures of this formula and put them higher, and DFT didn't calculate them, so one may still be lower."]}, "run_times": {"this_property": ["Our DFT code, r²SCAN single point with density of states, 2 runs (36 atoms, 45 k-points, 420-point k-mesh for the density of states): 76 s to 2.4 min each on 16 vCPUs.", "Of these, the runs added for the analysis of the shells (methods run: r²SCAN) used 20 vCPU-minutes.", "Of these, the runs added for the analysis of the band edges (methods run: r²SCAN) used 38 vCPU-minutes.", "A calculation may also rest on runs that weren't added for it."]}}